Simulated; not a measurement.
{"material": "amorphous Si₆₂Al₁₉Ba₁₀Y₉ oxynitride with 47% N", "family": "silicate glasses and oxynitrides", "design": {"base": "Si", "second": "Ba", "second_percent": 10, "third": "Al", "third_percent": 19, "fourth": "Y", "fourth_percent": 9, "nitrogen": 47}, "nominal_atomic_percent": {"Al": 7.83, "Ba": 4.12, "N": 27.62, "O": 31.15, "Si": 25.57, "Y": 3.71}, "method": "The learned potential PET-MAD-S 1.6 cooled 6 melts of about 100 atoms (starting temperature 3800 to 4200 K) at 84 to 93 K/ps, with its pressure corrected to DFT's, to 45% of their starting temperature, and then to 300 K in a few ps. r²SCAN+rVV10 then relaxed each glass's atoms and volume at 0 K. Springs kept the hot anions from pairing. So fast a quench leaves more disorder than a real glass has, and the composition may really crystallise or unmix. VASP then calculated the cells in r²SCAN+rVV10 at one k-point, without spin. A cell counts as relaxed if no force is over 0.15 eV/Å. A learned potential proposes how the ions follow a strain or a field, and directions in which it slides are pinned. That can leave one cell's modulus a fifth too high. The moduli are Voigt's averages, an upper bound. Neighbours are counted within 1.32 times the cation's usual distance to its three nearest anions, and their means are over the cations. The mean bond length averages each kind of bond's median. The formation energy is from the elements' crystals and molecules, whose runs had their own cutoff and k-meshes, with no correction. The electrons' responses are plain r²SCAN's. The spectrum is of independent electrons on a finer mesh, with the empty bands raised by HSE06's shift. Tauc's line is fitted where α is 30,000 to 200,000 per cm, and no gap is given where it ends well below the cells' lowest transitions. The index is at 633 nm, from ε∞ in a finite field, with that spectrum's dispersion.", "check_against_measurements": {"summary": "Against measurements on dense films and bulk glasses of oxides and oxynitrides, this method's mean error, and its root-mean-square error in a change, were: density 1% low and 5% (45 cases); Young's modulus 18% low and 21% (29 cases); index 1% high and 3% (34 cases); dielectric constant κ 3% low and 37% (76 cases); Tauc gap 13% low and 23% (31 cases, and 1 with no value). Over amorphous materials of all sorts, they were 1% high and 2% for 50 bond lengths, and 1% high and 13% for 53 coordination numbers. No formation energy or thermal conductivity was compared.", "properties": {"density": {"bar": "met", "least_change_taken_as_resolved": "12%"}, "Young's modulus": {"bar": "missed, with an error in a change of 21% (23% among films), against a bar of 11% and 64% for predicting no change", "least_change_taken_as_resolved": "26%"}, "refractive index": {"bar": "missed, with an error in a change of 4.1% among films, against a bar of 3.5% and 19% for predicting no change", "least_change_taken_as_resolved": "7%"}, "dielectric constant κ": {"bar": "missed, with an error in a change of 37% (45% among films), against a bar of 15% and 90% for predicting no change", "least_change_taken_as_resolved": "57%"}, "Tauc gap": {"bar": "missed, with an error in a change of 23%, against a bar of 9% and 39% for predicting no change", "least_change_taken_as_resolved": "26%"}, "mean bond length": {"bar": "missed, with an error in a change of 2.7% among films, against a bar of 2% and 22% for predicting no change", "least_change_taken_as_resolved": "4%"}, "mean coordination number": {"bar": "missed, with an error in a change of 13% (15% among films), against a bar of 10% and 69% for predicting no change", "least_change_taken_as_resolved": "17%"}}}, "density_g_per_cm3": {"mean": 3.487, "standard_error": 0.028, "cells": 6}, "youngs_modulus_gpa": {"mean": 132.996, "standard_error": 3.878, "cells": 6}, "refractive_index": {"mean": 1.831, "standard_error": 0.003, "cells": 4}, "static_dielectric_constant": {"mean": 8.888, "standard_error": 0.132, "cells": 4}, "tauc_gap_ev": {"mean": 5.004, "standard_error": 0.028, "cells": 4}, "mean_coordination": {"mean": 4.683, "standard_error": 0.029, "cells": 6}, "mean_bond_length_angstrom": {"mean": 2.016, "standard_error": 0.009, "cells": 6}, "formation_energy_ev_per_atom": {"mean": -2.21, "standard_error": 0.008, "cells": 6}, "reuss_lower_bound_on_youngs_modulus_gpa": 121.983, "neighbours": {"Al": {"N": {"number": 2.085, "median_distance_angstrom": 1.891}, "O": {"number": 2.064, "median_distance_angstrom": 1.773}}, "Ba": {"N": {"number": 3.0, "median_distance_angstrom": 3.02}, "O": {"number": 5.458, "median_distance_angstrom": 2.856}}, "N": {"Al": {"number": 0.594, "median_distance_angstrom": 1.891}, "Ba": {"number": 0.436, "median_distance_angstrom": 3.02}, "Si": {"number": 2.17, "median_distance_angstrom": 1.723}, "Y": {"number": 0.376, "median_distance_angstrom": 2.463}}, "O": {"Al": {"number": 0.522, "median_distance_angstrom": 1.773}, "Ba": {"number": 0.704, "median_distance_angstrom": 2.856}, "Si": {"number": 1.366, "median_distance_angstrom": 1.652}, "Y": {"number": 0.43, "median_distance_angstrom": 2.31}}, "Si": {"N": {"number": 2.34, "median_distance_angstrom": 1.723}, "O": {"number": 1.66, "median_distance_angstrom": 1.652}}, "Y": {"N": {"number": 2.818, "median_distance_angstrom": 2.463}, "O": {"number": 3.636, "median_distance_angstrom": 2.31}}}, "spectrum": {"note": "Near and below the gap it includes the defect states that so fast a quench leaves.", "photon_energy_ev": [4.0, 4.5, 5.0, 5.5, 6.0, 6.5, 7.0, 7.5, 8.0], "epsilon_2": [0.0, 0.01, 0.046, 0.188, 0.395, 0.891, 1.369, 1.954, 2.394]}, "notes_on_the_results": {"remarks": ["HSE06's highest filled and lowest empty levels at Γ, which may be a defect's, lie 4.31, 4.40, 4.17, 4.42 eV apart in the cells. It puts the six levels on each side of the gap 0.96 eV further apart, on average, than r²SCAN does.", "Tauc's line is fitted to the cells' mean r²SCAN spectrum of independent electrons, raised by that much, where α is 30,000 to 200,000 cm⁻¹. α first reaches 10,000 cm⁻¹ at 5.20 eV and 100,000 cm⁻¹ at 6.35 eV.", "The cells' own indices are 1.824, 1.840, 1.829, 1.832, and those cells' mean density is 3.446 g/cm³."]}, "run_times": ["melt and quench on the learned potential PET-MAD-S 1.6 (with VASP's single points, to correct its pressure), 6 runs (97 to 102 atoms): 5,155 to 8,847 s each on 4 vCPUs (AMD EPYC).", "r²SCAN+rVV10 relaxation in VASP, 6 runs (97 to 102 atoms): 257 to 3,321 s each on 16 vCPUs (AMD EPYC, Intel Xeon).", "r²SCAN response to a field in VASP, 4 runs (97 to 102 atoms): 1,005 to 1,942 s each on 16 vCPUs (AMD EPYC).", "r²SCAN+rVV10 force constants in VASP, 4 runs (97 to 102 atoms): 368 to 614 s each on 16 vCPUs (AMD EPYC).", "r²SCAN+rVV10 elastic constants in VASP, 6 runs (97 to 102 atoms): 789 to 1,074 s each on 16 vCPUs (AMD EPYC).", "HSE06 levels in VASP, 4 runs (97 to 102 atoms): 121 to 178 s each on 16 vCPUs (AMD EPYC, Intel Xeon).", "r²SCAN optical spectrum in VASP, 4 runs (97 to 102 atoms): 350 to 1,069 s each on 16 vCPUs (AMD EPYC, Intel Xeon)."]}